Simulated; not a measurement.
{"formula": "C18H28N2Si2", "space_group": "P-1", "property": "relaxed structure and formation energy", "method": {"name": "r²SCAN+rVV10", "program": "dft", "known_error": "On molecular and organic crystals with hydrogen in our tests, none with a Hubbard U, it put 14 formation energies 0.1 eV per atom below their measured enthalpies, and made volumes 5% too small, on average. Its competing phases and elements may have used any of our builds. Put on one zero, their energies agreed within 0.13 meV per atom in nine of ten, but about one magnetic run in fifty ended in another state."}, "notes": ["The hull is built from a list of measured and predicted phases of these elements, in the same method. Most of those were relaxed by a learned potential and then loosely by DFT, which in a few left the potential's cell as it was.", "The formation energy leaves out zero-point energy, which matters with so much hydrogen.", "The cohesive energy is relative to free atoms, and not to free molecules.", "An organic compound can lie far above the hull and still keep, since its bonds change only over high barriers.", "The groups are judged by their atoms' distances, and leave out bonds to metals.", "A label such as H1 counts that element's sites, in the structure's order.", "Our list of phases has no other structure of this formula, so none was compared.", "In a crystal of molecules, the gap in r²SCAN+rVV10 was typically 35 to 45% narrower than by G₀W₀ in our tests."], "values": {"formation_energy_eV_per_atom": -0.123, "energy_above_hull_meV_per_atom": 158, "cohesive_energy_eV_per_atom": 4.59, "band_gap_eV": 3.18, "gap_is_direct": false, "least_direct_gap_eV": 3.19, "density_g_per_cm3": 1.21, "volume_Å3_per_atom": 9.04, "magnetic_order": "none", "covalent_groups_of_non_metals_per_formula_unit": {"C18H28N2Si2": 1}, "dimensions_of_bonding": 0, "is_polar": false, "nearest_neighbours_Å": {"H–C": 1.08, "N–C": 1.33, "C–C": 1.38, "Si–C": 1.87}, "neighbours": {"N": "2 C at 1.33 and 1.34 Å (118° apart)", "H1, H2, H3, H4, H5, H6, H7, H8, H9, H10, H11, H12, H13 and H14": "1 C at 1.08 to 1.10 Å", "Si": "4 C (3 at 1.87 and 1 at 1.89 Å) [SiC₄ tetrahedron]", "C1": "1 N at 1.34 Å and 2 C at 1.40 and 1.48 Å", "C2, C8 and C9": "3 H at 1.09 Å and 1 Si at 1.87 Å", "C3": "3 C (2 at 1.40 and 1 at 1.49 Å)", "C4 and C6": "1 H at 1.08 to 1.09 Å and 2 C at 1.38 to 1.40 Å (C–C–C 119 to 120°)", "C5": "2 H at 1.09 and 1.10 Å (106° apart), 1 C at 1.49 Å and 1 Si at 1.89 Å (C–C–Si 114°)", "C7": "1 H at 1.09 Å, 1 N at 1.33 Å and 1 C at 1.40 Å (N–C–C 125°)"}, "lowest_mixture_of_other_formulas": [{"formula": "CH4", "space_group": "I-43m", "share_of_atoms": 0.7, "formation_energy_eV_per_atom": -0.258, "structure_is_from": "the Materials Project"}, {"formula": "C", "share_of_atoms": 0.21}, {"formula": "Si3N4", "space_group": "P6_3/m", "share_of_atoms": 0.07, "formation_energy_eV_per_atom": -1.343, "structure_is_from": "the Materials Project"}, {"formula": "SiC", "space_group": "P6_3mc", "share_of_atoms": 0.02, "formation_energy_eV_per_atom": -0.324, "structure_is_from": "the Materials Project"}], "energy_above_that_mixture_meV_per_atom": 158}, "structure": {"cell": {"a": 6.045, "b": 6.302, "c": 13.579, "alpha": 78.02, "beta": 89.06, "gamma": 63.78}, "sites": [["N", "2i", 0.2523, 0.2033, 0.0468], ["H", "2i", 0.0009, 0.6438, 0.1961], ["H", "2i", 0.0278, 1.0112, 0.3512], ["H", "2i", 0.0828, 0.1955, 0.5892], ["H", "2i", 0.1677, 0.8177, 0.4694], ["H", "2i", 0.1718, 0.2765, 0.3972], ["H", "2i", 0.2873, 0.9213, 0.849], ["H", "2i", 0.3012, 0.5388, 0.1565], ["H", "2i", 0.2672, 0.5247, 0.7171], ["H", "2i", 0.3633, 0.5103, 0.9453], ["H", "2i", 0.2994, 0.4509, 0.5973], ["H", "2i", 0.4445, 0.2209, 0.4658], ["H", "2i", 0.4829, 0.8456, 0.1065], ["H", "2i", 0.407, 0.2178, 0.7081], ["H", "2i", 0.4595, 0.1556, 0.3452], ["Si", "2i", 0.3023, 0.5977, 0.3292], ["C", "2i", 0.0194, 0.3809, 0.0308], ["C", "2i", 0.0845, 0.8278, 0.3967], ["C", "2i", 0.1069, 0.9242, 0.1387], ["C", "2i", 0.1336, 0.8873, 0.8764], ["C", "2i", 0.1669, 0.6726, 0.1947], ["C", "2i", 0.1781, 0.6583, 0.9304], ["C", "2i", 0.2919, -0.0154, 0.0986], ["C", "2i", 0.3483, 0.2846, 0.3902], ["C", "2i", 0.3899, 0.3977, 0.6735]], "relaxed_in": "r²SCAN+rVV10", "before_relaxation": {"source": "a measured one from the Crystallography Open Database", "space_group": "P-1", "cell": {"a": 6.279, "b": 6.575, "c": 14.03, "alpha": 76.6, "beta": 88.42, "gamma": 64.86}, "sites": [["N", "2i", 0.2386, 0.215, 0.0391], ["H", "2i", 0.013, 0.676, 0.1947], ["H", "2i", 0.0359, 0.9699, 0.3525], ["H", "2i", 0.0522, 0.2177, 0.5991], ["H", "2i", 0.162, 0.791, 0.4517], ["H", "2i", 0.1838, 0.3008, 0.3719], ["H", "2i", 0.257, 0.918, 0.8485], ["H", "2i", 0.273, 0.589, 0.1581], ["H", "2i", 0.3092, 0.4877, 0.7118], ["H", "2i", 0.321, 0.53, 0.9316], ["H", "2i", 0.3554, 0.4096, 0.6129], ["H", "2i", 0.3969, 0.2606, 0.4412], ["H", "2i", 0.423, 0.883, 0.0873], ["H", "2i", 0.4363, 0.2236, 0.7135], ["H", "2i", 0.44, 0.2082, 0.3371], ["Si", "2i", 0.2894, 0.6121, 0.3204], ["C", "2i", 0.0188, 0.3836, 0.0294], ["C", "2i", 0.084, 0.813, 0.3897], ["C", "2i", 0.1028, 0.9417, 0.1351], ["C", "2i", 0.1213, 0.8793, 0.8757], ["C", "2i", 0.1608, 0.6974, 0.1901], ["C", "2i", 0.1645, 0.6592, 0.9281], ["C", "2i", 0.2751, 0.0028, 0.091], ["C", "2i", 0.3328, 0.3086, 0.3742], ["C", "2i", 0.417, 0.3757, 0.6794]]}}, "measured": ["Measured at an unlisted temperature: a = 6.279 Å, b = 6.575 Å, c = 14.030 Å, α = 76.60°, β = 88.42° and γ = 64.86° (Davies et al., Acta Crystallographica E, 2008; COD 2217702). The relaxed volume is 11.0% smaller. In the measured cell, the relaxed fractional coordinates put every atom but H within 0.24 Å of its measured place, and every H within 0.42 Å. A measured place of H is often rough, above all where it was found with X-rays, which hardly see H and put it too near the atom that it is bonded to."], "notes_on_the_results": {"notes": ["DFT reaches this structure both by itself and after a learned potential has taken the relaxation's first steps. No distortion of lower symmetry was looked for, except any that an order of spins or orbitals brings, so the crystal may be unstable against one.", "Its volume ends 11% smaller than in the measured structure from which it began. The calculation leaves out thermal and zero-point expansion.", "The strongest bonds, judged by their lengths, form separate H₂₈Si₂C₁₈N₂ groups, and the shortest contact between those is H–H at 2.18 Å. Between atoms other than H it is N–C at 3.29 Å.", "The formation energy is relative to N₂ molecules, H₂ molecules, diamond Si and graphite.", "No moments survive from a start with parallel spins.", "The band gap is indirect, from the zone-boundary point k = (0, 0, 0.5) to the zone-boundary point k = (0.5, 0, 0). The least direct gap lies at the zone-boundary point k = (0.5, 0, 0). Here k is in the reciprocal axes of the conventional cell."]}, "run_times": {"relaxation_and_ground_state": ["The learned potential PET-MAD, first guess at the structure, which DFT may not use (50 atoms): 31 s on 4 vCPUs (AMD EPYC).", "r²SCAN+rVV10 single point, 2 runs (50 atoms, 24 k-points, spin-polarised): 14 to 23 s each on 16 vCPUs (Intel Xeon).", "r²SCAN+rVV10 relaxation, 5 runs (50 atoms): from 8 s (24 k-points, 2 steps) to 47 s (24 k-points, 13 steps) on 16 vCPUs (Intel Xeon), summing to 1.8 min.", "r²SCAN+rVV10 single point with band energies, 2 runs (50 atoms, 24 k-points): 15 s (bands at 39 k-points) and 17 s (bands at 107 k-points) on 16 vCPUs (Intel Xeon).", "Together these used 49 vCPU-minutes."]}}